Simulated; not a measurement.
{"material": "amorphous Hf₈₈Ba₁₂ oxynitride with 41% N", "nominal_atomic_percent": {"Ba": 4.69, "Hf": 34.37, "N": 24.99, "O": 35.95}, "how_its_cells_were_made": "The learned potential PET-MAD-S 1.6 cooled 6 melts of about 100 atoms (starting temperature 4300 to 4500 K) at 95 to 99 K/ps, with its pressure corrected to DFT's, to 45% of their starting temperature, and then to 300 K in a few ps. VASP, in r²SCAN+rVV10 without spin, then relaxed each glass's atoms and volume at 0 K. Springs kept the hot anions from pairing. So fast a quench leaves more disorder than a real glass has, and the composition may really crystallise or unmix.", "cell": "Number 6 of 6. One cell's values scatter about the glass's.", "atoms_in_the_cell": {"Ba": 5, "Hf": 35, "N": 26, "O": 36}, "structure": {"method": "A learned potential's quench, last relaxed in r²SCAN+rVV10 by our DFT code.", "cubic_cell_side_angstrom": 11.265, "positions_angstrom": {"Ba": [[0.7, 4.95, 6.6], [4.34, 4.67, 5.78], [9.29, 10.48, 8.32], [0.26, 5.57, 2.32], [2.38, 8.23, 4.79]], "Hf": [[2.68, 10.64, 9.74], [4.54, 7.52, 8.11], [5.75, 10.63, 10.22], [5.75, 6.58, 2.16], [0.87, 1.76, 8.92], [7.19, 2.28, 10.69], [7.73, 0.1, 4.76], [7.08, 7.94, 10.63], [2.35, 3.05, 3.18], [8.35, 5.04, 4.58], [4.67, 0.83, 4.39], [3.24, 7.37, 0.3], [9.71, 3.58, 9.26], [5.57, 5.14, 10.24], [1.87, 4.58, 10.11], [1.98, 0.84, 5.87], [6.78, 8.37, 5.32], [3.85, 2.16, 8.96], [4.4, 10.42, 7.0], [9.46, 2.53, 2.18], [9.84, 8.06, 5.48], [9.85, 6.73, 9.5], [10.03, 2.06, 5.78], [0.68, 1.47, 0.71], [5.31, 9.55, 2.36], [6.86, 2.37, 7.06], [0.17, 9.37, 0.06], [8.28, 5.12, 0.59], [1.55, 7.73, 8.57], [9.37, 8.3, 2.35], [7.6, 5.48, 7.61], [10.75, 10.94, 3.38], [3.85, 1.25, 0.88], [6.29, 3.28, 2.48], [8.21, 10.97, 0.87]], "N": [[7.24, 4.1, 6.1], [6.38, 4.08, 0.54], [4.53, 0.13, 8.81], [2.29, 0.7, 7.86], [8.29, 4.22, 2.62], [0.19, 2.88, 2.26], [10.8, 9.01, 3.94], [10.58, 2.4, 7.77], [7.6, 5.9, 10.01], [7.64, 0.29, 10.24], [6.57, 9.62, 0.8], [5.28, 6.74, 0.11], [0.13, 0.64, 5.12], [8.41, 9.57, 5.67], [5.09, 8.53, 6.4], [3.1, 2.21, 4.84], [9.61, 5.26, 8.12], [3.28, 10.7, 5.28], [8.39, 1.11, 6.4], [2.04, 8.82, 10.66], [7.97, 6.76, 5.96], [0.34, 3.15, 10.42], [4.07, 7.87, 2.24], [5.67, 8.77, 9.37], [7.61, 3.14, 8.84], [2.47, 1.41, 10.6]], "O": [[9.22, 1.3, 3.82], [5.24, 1.74, 10.7], [6.57, 7.98, 3.34], [4.02, 10.58, 0.12], [8.75, 10.27, 2.85], [5.79, 5.05, 3.47], [0.4, 11.2, 10.08], [0.75, 5.93, 9.12], [11.06, 7.9, 1.41], [9.29, 9.33, 0.37], [5.78, 0.48, 6.18], [9.44, 6.75, 3.78], [0.11, 7.77, 6.77], [3.23, 6.72, 9.55], [0.56, 10.66, 1.65], [2.94, 9.22, 8.11], [2.2, 1.33, 2.01], [10.1, 5.67, 11.16], [7.38, 1.61, 1.53], [8.45, 8.17, 9.16], [5.58, 5.79, 8.11], [7.83, 7.0, 1.36], [6.37, 1.92, 4.07], [2.12, 4.85, 3.99], [4.92, 2.81, 7.43], [2.14, 3.38, 8.35], [4.54, 0.15, 2.5], [6.07, 10.29, 4.15], [9.98, 4.0, 5.03], [2.76, 6.78, 7.01], [9.94, 0.89, 1.04], [2.2, 5.69, 0.57], [4.22, 2.93, 2.21], [8.98, 3.21, 0.03], [3.89, 3.99, 10.09], [11.03, 8.43, 9.43]]}}, "density": {"method": "The volume that VASP's r²SCAN+rVV10 gave after the learned potential's quench.", "known_error": "It was 4% from the measured density (root mean square) in 45 oxide glasses and dense films.", "g_per_cm3": 9.15}, "thermal_conductivity": {"method": "Calculated by the harmonic theory of Allen and Feldman, in r²SCAN+rVV10 without spin, by our plane-wave PAW DFT code. That relaxed the cell's atoms again at its volume, to 0.003 eV/Å, and found its force constants by perturbation theory, at 500 eV and Γ. They were interpolated to 4×4×4 wavevectors, with the long-ranged forces of the Born charges. A mode's diffusivity sums its couplings to the others by the heat flux, and we gave that sum's delta function a Gaussian's standard deviation of 1 meV, which is four spacings of the lower half of the modes. The modes have Bose–Einstein statistics, and the structure is frozen at every temperature. Anharmonicity, the long free paths of sound waves, any electrons' heat and a film's interfaces are left out.", "known_error": "It usually reads low, and it failed its check on films. For about 55 bulk oxide glasses at room temperature, it gave a median 0.8 of the measured value, and 0.65 to 1.1 for eight in ten. About a quarter of those were measured as diffusivities, which we multiplied by our own heat capacities. For 19 oxide and nitride films the median was 0.8 too, but that range was 0.5 to 1.6, and it predicted the changes between one laboratory's films no better than assuming none. In–Zn and In–Ga–Zn oxides read 0.45 to 0.75, and no oxide of Hf or Zr could be checked. Other temperatures are nearly unchecked, and the cold values can be much lower still, as Si₃N₄'s was at 100 K.", "at_300_k_w_per_m_k": 0.673, "along_x_y_and_z_at_300_k_w_per_m_k": [0.686, 0.708, 0.627], "by_temperature_w_per_m_k": {"100 K": 0.364, "150 K": 0.476, "200 K": 0.563, "250 K": 0.627, "300 K": 0.673, "400 K": 0.732, "500 K": 0.765, "600 K": 0.785}}, "dielectric_response": {"method": "Perturbation theory in r²SCAN+rVV10 by our DFT code, on a shifted 2×2×2 mesh, with the ions' part from the harmonic modes at Γ. One soft mode can dominate that part in a cell.", "known_error": "These weren't themselves checked against measurements. In 356 oxide cells both constants were a median 2% above those of a method in VASP, whose static constant erred by about 25% against measured oxides. That one was 1.6 to 1.8 times too high for five of nine films with much La or Zr, and only 0.4 to 0.6 of the four highest measured constants, those of Nb₂O₅, SrTa₂O₆, LaLuO₃ and a bismuth borate.", "electronic_dielectric_constant": 5.32, "static_dielectric_constant": 20.2, "mean_born_charges_e": {"Ba": 2.91, "Hf": 4.64, "N": -3.16, "O": -2.63}}, "run_times": ["r²SCAN+rVV10 relaxation, perturbation theory with a field and Allen–Feldman sums in our DFT code (102 atoms): 904 s on 16 vCPUs (AMD EPYC)."]}